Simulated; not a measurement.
{"film": "amorphous InGaZnO₄ of low density (5.53 g/cm³)", "defect": "an oxygen vacancy", "method": "Plane-wave PAW DFT in VASP 6.6.1, with the potentials In_d, Ga_d_GW, Zn, O and H, at 450 eV, in a periodic amorphous cell of about 72 metal atoms, made self-consistent at the one k-point (¼, ¼, ¼). Each run begins with a rough one in PBEsol, which in a charged cell gives a BRMIX warning, as it starts from neutral atoms. Every run is a single point at a structure that r²SCAN relaxed in our DFT code, in a cell that a learned potential had quenched. A defect's structure is a minimum from a search about one site. It needn't be the lowest there, nor its charge the stable one. The cell has one defect for about 100 O, and a uniform background cancels any charge. Its O are matched to the perfect film's by the least movement, which also names any vacant site, and a distance from the defect is from the nearest of that site and its H. The O K edge is the absorption of X-rays by one O's 1s electron, in the dipole approximation, as the mean of three polarisations. The cell is made self-consistent, without spin, with a whole 1s electron or half of one taken from that O and from the cell, in the meta-GGA r²SCAN or LAK. With that density held, the empty levels are found at four special k-points. A line's energy is its level, plus the cost in total energy of the whole hole in the same functional, plus one constant for each method, which puts crystalline ZnO's highest peak at 537.6 eV, the median of seven published spectra, which span 1.1 eV. Lines are Gaussians, 1 eV wide at half height, and there are no vibrations or excitations of a second electron. Everything is for 528 to 548 eV. The edge is where the cross-section first reaches 0.25 Mb, the mean energy is weighted by it, and a peak is a maximum that stands out by 3% of the highest. An initial-state shift is the depth of r²SCAN's 1s level with no hole, less the mean in the perfect cell. For that, the levels of the half of the atoms that lie furthest from the defect are aligned with the perfect cell's. The O is the hydroxyl's, or at a vacancy the one within 4 Å whose level the vacancy changes most, up or down. It's compared with the O at the same site of the perfect film. A film's spectrum would be the mean over all its O. The initial-state shifts aren't corrected for the charged defect's periodic images or background. In, Ga and Zn count as bonded to O within 2.65, 2.35 and 2.5 Å, and to H within 2.45, 2.2 and 2.25, and H to O within 1.3.", "film's_making": "The film is modelled by 8 cubic, periodic and stoichiometric cells of 168 atoms, with no surface and no hydrogen of their own. A learned potential cooled each from a melt, at 10 K/ps from 1,900 to 700 K, in a swollen box that it then released, which left it less dense, with wider voids. r²SCAN relaxed the cells to zero pressure, though a cube keeps a shear stress of about 1 GPa, and aged them: it put a vacancy (neutral, and +2) or a proton at each O, or a hydride beside each metal atom, relaxed, undid that and relaxed again, and kept any form that was over 0.04 eV lower with no O–O or metal–metal bond. A wider search can still find lower ones. A sputtered or ALD film isn't made so, and its structure may differ.", "known_errors": "At three sites in r²SCAN with a whole hole, a 3×3×3 mesh in place of the four k-points changed the cross-section by 1% on average, and moved the edge and peaks by at most 0.1 eV, though a faint peak can come or go. No larger cell was tried, and no second code has repeated a spectrum.", "lab_check": "Six measured peaks of crystalline β-Ga₂O₃, In₂O₃ and Mg(OH)₂ were compared with our nearest ones. On the scale that we had fixed beforehand, from the highest peaks of ZnO and MgO, r²SCAN's with a whole hole were 1.0 eV off on average, or 30% of the peaks' spacing, which misses our bar of 15%. That matched different peaks of MgO, so after seeing the spectra we set the scale here on ZnO alone. On it the miss is 0.5 eV (15%) with a whole hole in either functional, which is no fresh test. Half a hole does as well on the oxides, but gives no separate first peak in the hydroxide. The heights weren't checked, and we found no measured spectrum of a film like these or of a defect.", "series": "O K edges: oxygen vacancies in amorphous InGaZnO₄ of low density (5.53 g/cm³)", "cell": {"name": "cell 2, site 116", "atoms_with_no_defect": "In24 Ga24 Zn24 O96", "side_Å": 12.94, "film's_density_g/cm³": 5.53}, "charge": "+2", "metals_about_the_vacant_site_in_the_perfect_film": "In2GaZn", "atoms_within_4_Å_of_the_defect_or_described_below,_by_their_numbers_in_this_cell,_xyz_in_Å": "the vacant site: 0.00 0.00 0.00; Ga 27: 0.25 0.38 2.18; In 19: 0.95 1.97 -0.76; O 113: 0.59 1.98 1.42; In 10: 2.15 -1.51 0.20; O 121: 2.58 0.58 -0.45; O 107: 1.51 -0.86 2.07; O 88: -1.62 -2.37 1.15; O 112: 2.07 -1.57 -1.88; O 143: 0.21 1.57 -2.79; O 80: -1.17 0.08 3.19; O 159: 1.02 -3.27 0.43; O 103: -0.74 3.37 -0.72; O 82: -2.31 -2.17 -1.74; Zn 64: -2.77 -0.47 -2.36; O 147: -2.72 1.47 -2.08; Zn 54: -2.74 -1.22 2.25; Zn 69: -0.90 3.58 1.21; Ga 33: -0.34 -3.51 1.73", "about_this_form": ["The film doesn't go back once this defect is undone, so its changes include a lasting rearrangement."], "O": "atom 113", "is": "the most changed O within 4 Å", "neighbours_(and_how_many_O_each_metal_has)": "Ga at 1.80 Å (3 O), Zn at 2.20 Å (5 O), In at 2.22 Å (5 O), In at 2.40 Å (6 O)", "from_the_defect_Å": 2.51, "in_the_perfect_film": "Ga at 1.84 Å (4 O), In at 2.16 Å (6 O), Zn at 2.19 Å (5 O), In at 2.32 Å (6 O)", "moved_from_there_Å": 0.21, "initial-state_shift_in_r²SCAN_eV": 0.85, "of_which_the_change_from_the_perfect_film_eV": 0.86, "absorption_in_the_perfect_film": {"cross-section_in_Mb_at_every_0.5_eV_from_528_eV": {"r²SCAN, whole hole": "0.00 0.00 0.00 0.00 0.00 0.01 0.03 0.10 0.27 0.49 0.74 0.90 0.89 0.91 0.94 0.86 0.75 0.68 0.79 0.97 1.01 0.95 0.86 0.75 0.64 0.50 0.38 0.30 0.27 0.26 0.24 0.25 0.28 0.28 0.28 0.27 0.26 0.28 0.29 0.30 0.30", "r²SCAN, half a hole": "0.00 0.00 0.00 0.00 0.00 0.02 0.06 0.15 0.26 0.42 0.62 0.77 0.91 1.02 1.02 0.88 0.75 0.74 0.93 1.12 1.14 1.17 1.20 1.16 0.95 0.71 0.53 0.43 0.38 0.34 0.32 0.34 0.35 0.35 0.32 0.30 0.31 0.32 0.33 0.33 0.31", "LAK, whole hole": "0.00 0.00 0.00 0.00 0.00 0.01 0.04 0.12 0.29 0.51 0.73 0.86 0.86 0.91 0.94 0.85 0.74 0.70 0.79 0.92 0.92 0.87 0.80 0.71 0.61 0.49 0.37 0.29 0.27 0.26 0.24 0.25 0.28 0.29 0.29 0.27 0.26 0.28 0.29 0.29 0.30"}, "peaks_in_eV_(and_Mb)": {"r²SCAN, whole hole": "534.9 (0.94), 537.8 (1.01)", "r²SCAN, half a hole": "534.7 (1.04), 539.1 (1.20)", "LAK, whole hole": "534.8 (0.94), 537.7 (0.94)"}, "edge_eV": {"r²SCAN, whole hole": 531.95, "r²SCAN, half a hole": 531.94, "LAK, whole hole": 531.9}, "mean_energy_eV": {"r²SCAN, whole hole": 538.14, "r²SCAN, half a hole": 538.48, "LAK, whole hole": 538.12}}, "absorption_with_the_defect": {"cross-section_in_Mb_at_every_0.5_eV_from_528_eV": {"r²SCAN, whole hole": "0.00 0.00 0.00 0.00 0.00 0.05 0.21 0.32 0.58 1.09 1.15 0.86 0.54 0.41 0.51 0.60 0.59 0.63 0.70 0.81 0.90 0.85 0.81 0.79 0.68 0.56 0.48 0.40 0.34 0.28 0.24 0.23 0.24 0.26 0.27 0.27 0.27 0.27 0.29 0.33 0.35", "r²SCAN, half a hole": "0.00 0.00 0.00 0.00 0.01 0.06 0.18 0.34 0.59 0.93 1.22 1.11 0.72 0.60 0.67 0.64 0.59 0.63 0.71 0.89 1.00 1.01 1.07 1.09 0.94 0.78 0.66 0.55 0.44 0.35 0.30 0.30 0.31 0.31 0.32 0.31 0.30 0.30 0.33 0.36 0.37", "LAK, whole hole": "0.00 0.00 0.00 0.00 0.01 0.12 0.28 0.31 0.66 1.11 1.00 0.71 0.46 0.41 0.55 0.63 0.61 0.66 0.74 0.80 0.81 0.76 0.74 0.73 0.63 0.53 0.48 0.41 0.34 0.28 0.25 0.24 0.24 0.25 0.26 0.26 0.27 0.27 0.30 0.33 0.35"}, "peaks_in_eV_(and_Mb)": {"r²SCAN, whole hole": "532.8 (1.20), 538.0 (0.90)", "r²SCAN, half a hole": "533.1 (1.24), 535.1 (0.67), 539.3 (1.10)", "LAK, whole hole": "532.6 (1.14), 537.8 (0.82)"}, "edge_eV": {"r²SCAN, whole hole": 531.13, "r²SCAN, half a hole": 531.24, "LAK, whole hole": 530.85}, "mean_energy_eV": {"r²SCAN, whole hole": 537.96, "r²SCAN, half a hole": 538.18, "LAK, whole hole": 537.92}}, "change_from_the_perfect_film_eV": {"edge": {"r²SCAN, whole hole": -0.82, "r²SCAN, half a hole": -0.7, "LAK, whole hole": -1.05}, "mean energy": {"r²SCAN, whole hole": -0.18, "r²SCAN, half a hole": -0.3, "LAK, whole hole": -0.2}}, "run_times": ["r²SCAN ground state, with core levels and field gradients, in VASP, 2 runs (167 to 168 atoms): 890 to 1,280 s each on 16 vCPUs (Intel Xeon).", "r²SCAN single point with a core hole, and its absorption at that density, in VASP, 2 runs (167 to 168 atoms): 1,993 to 2,733 s each on 16 vCPUs (AMD EPYC, Intel Xeon).", "r²SCAN single point with half a core hole, and its absorption at that density, in VASP, 2 runs (167 to 168 atoms): 2,164 to 2,215 s each on 16 vCPUs (AMD EPYC).", "LAK single point with a core hole, and its absorption at that density, in VASP, 2 runs (167 to 168 atoms): 2,351 to 2,634 s each on 16 vCPUs (AMD EPYC).", "LAK ground state, with core levels and field gradients, in VASP, 2 runs (167 to 168 atoms): 743 to 753 s each on 16 vCPUs (Intel Xeon)."]}